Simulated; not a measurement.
{"formula": "La2In3Sn3", "space_group": "Pmmm", "property": "optical response and colour of a metal", "method": {"name": "r²SCAN", "program": "dft", "known_error": "In our tests on 21 metals, its reflectance near 633 nm missed the measured one by 4 percentage points in the median, but by 19 to 28 in copper, TiN and AuAl₂, and in an earlier test by 38 in VN."}, "notes": ["The spectrum is that of independent particles, without local fields or spin–orbit coupling. The free electrons' damping isn't calculated, but taken as 0.1 eV. The transitions between bands are smeared by 0.1 eV, and their lifetimes, which would smooth peaks and dips, are left out.", "A reflectance is a flat surface's at normal incidence, and the colour is that of its mirror reflection in daylight. They and ε are means over polarisations. The film is free-standing and has that mean ε, and the sunlight is AM1.5G. The sphere is far smaller than the wavelength, and a value for a range is a mean over photon energy.", "r²SCAN misplaces the f levels of La, so the transitions from or to them are unreliable.", "The lowest plasmon is taken as the first energy at which ε₁ rises through zero with an ε₂ under 2, or under 5 if that zero is sharp. The strongest peak of energy loss can lie far higher. Over 8 eV ε₁ often grazes zero, so the plasmon can be many eV wide, and another zero could have counted. Its energy hasn't been tested against measurement."], "structure": {"cell": {"a": 4.684, "b": 4.805, "c": 9.726}, "sites": [["La", "2q", 0, 0, 0.255], ["In", "1b", 0.5, 0, 0], ["In", "1e", 0, 0.5, 0], ["In", "1g", 0, 0.5, 0.5], ["Sn", "1d", 0.5, 0, 0.5], ["Sn", "2t", 0.5, 0.5, 0.2459]], "relaxed_in": "r²SCAN", "starting_structure": "a guess, made by putting other elements into a structure that a learned potential had relaxed, and scaling its cell"}, "values": {"unscreened_plasma_energy_of_free_electrons_eV": 5.59, "least_unscreened_plasma_energy_over_polarisations_eV": 5.38, "polarisation_of_plasmon_and_onset": "none, as they are those of the mean ε", "lowest_plasmon_eV": 12.58, "interband_onset_eV": null, "reflectance_percent": {"450 nm": 64, "550 nm": 70, "633 nm": 73, "650 nm": 73}, "permittivity_at_633_nm": {"ε1": -17, "ε2": 20}, "interband_ε2": {"0.5 eV": 106, "0.75 eV": 67, "1 eV": 43, "1.25 eV": 34, "1.5 eV": 30, "2 eV": 19, "3 eV": 11, "5 eV": 7.1}, "plasmonic_quality_−ε1/ε2_at_633_nm": 0.83, "colour_CIELAB": {"L*": 87, "a*": 1, "b*": 5, "C*": 5}, "sunlight_absorbed_by_an_opaque_piece_percent": 26, "daylight_through_a_10_nm_film_percent": 23, "width_of_hyperbolic_range_eV": 0.0, "absorption_of_a_small_sphere_in_water_um2_per_um3": {"400 to 700 nm": 15, "700 to 1350 nm": 3.1}, "mean_interband_ε2_from_800_to_2500_nm": 51}, "ground_state": {"method": "r²SCAN", "program": "dft", "energy_above_hull_meV_per_atom": 0, "magnetic_order": "none"}, "notes_on_the_results": {"notes": ["The free electrons' plasma energy is 5.59 eV (5.7 along a, 5.6 along b and 5.4 along c). With the transitions between bands, the lowest plasmon lies at 12.58 eV, where the mean ε₁ rises through zero and ε₂, with the free electrons' part, is 0.24.", "The mean ε₂ of the transitions between bands is already over 1 at 0.3 eV, the lowest energy that is looked at, so no onset is given. A clear window, in which it stays under 1 just above the plasmon, is looked for only where the plasmon lies under 5 eV.", "At 633 nm, depending on the polarisation, it reflects 71% along a, 73% along b and 74% along c, a contrast of 4 points by the unrounded values.", "The absorption of a small sphere of it in water has no strong, clear peak between 0.5 and 5 eV, but rises to 75 μm² per μm³ by 5 eV. The sphere's plasmon needs ε₁ near −3.5 and a small ε₂."]}, "run_times": {"this_property": ["r²SCAN single point with independent-particle optics (8 atoms, 294 k-points, 147-point k-mesh for the optics, 138 bands, k·p interpolation between the k-points): 2.0 min on 4 vCPUs (AMD EPYC)."]}}